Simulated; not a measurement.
{"formula": "YInMo2O8", "space_group": "P-3m1", "property": "lattice thermal conductivity", "of": {"temperature_K": 300}, "method": {"name": "harmonic phonons by finite displacements in r²SCAN+U", "program": "Our DFT code for the forces and phonopy 4.13 for the interpolation, with our own scripts for the force constants and sums", "known_error": "In our tests of r²SCAN, 11 of 136 crystals with a measured structure had an imaginary mode, and in 7 crystals whose lowest mode was at 20i to 73i cm⁻¹, VASP's lay within 9 cm⁻¹ of it."}, "notes": ["The remaining notes are on the crystal's structure and ground state.", "In our tests on oxides, the gap in r²SCAN with a U missed measured ones by 0.5 eV on average, and was about as often too wide as too narrow."], "caution": "Some of these results are doubtful; see the notes after them.", "structure": {"cell": {"a": 5.978, "c": 7.432}, "sites": [["Y", "1a", 0, 0, 0], ["In", "1b", 0, 0, 0.5], ["Mo", "2d", "1/3", "2/3", 0.2643], ["O", "2d", "1/3", "2/3", 0.4956], ["O", "6i", 0.1702, 0.8298, 0.1868]], "relaxed_in": "r²SCAN+U (U = 2.7 eV on Mo)", "starting_structure": "a calculated one from the Open Quantum Materials Database"}, "values": {"conductivity_W_per_m_K": null}, "ground_state": {"method": "r²SCAN+U", "program": "our DFT code", "energy_above_hull_meV_per_atom": 161, "magnetic_order": "none"}, "notes_on_the_results": {"notes": ["No conductivity was calculated, since the Boltzmann equation needs every phonon to be real.", "There are imaginary modes at 3 of the 4 wavevectors that were calculated. The lowest calculated mode is 65i cm⁻¹ at M. It has 59% of its kinetic energy on O and 39% on In. O moves furthest. So the crystal would distort at 0 K, unless zero-point motion prevents it. Heat can make such a structure stable, which harmonic phonons can't show."]}, "run_times": {"this_property": ["Our DFT code, r²SCAN+U single point (12 atoms, 144 k-points): 14 s on 4 vCPUs (AMD EPYC).", "Our DFT code, r²SCAN+U single point, 41 runs: from 11 s (12 atoms, 144 k-points) to 30 s (24 atoms, 72 k-points) on 16 vCPUs, summing to 14 min.", "Our DFT code, r²SCAN+U DFPT permittivity and Born charges with their ground state (12 atoms, 36 k-points, further k-points of its own for the field's response): 29 s on 4 vCPUs (AMD EPYC).", "phonopy, phonon spectrum and thermal properties from given force constants (12 atoms): 3 s on 4 vCPUs (AMD EPYC).", "phonopy, phonon density of states from given force constants (12 atoms): 2 s on 4 vCPUs (AMD EPYC).", "Together these used 3.8 vCPU-hours."]}}